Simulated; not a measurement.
{"series": "The residual resistivity of metals with Pd on sites of the host, about 6 for each 100 of all the crystal's sites", "what_changes": "the host", "about": "These values are gathered from the members' own records, and the series may have further members that aren't given here. A pair of members is compared in the methods that have both. The methods disagree on it if two put it in opposite orders, each by more than any stated margin, and it's otherwise too close to tell if one is within that margin. Signs are counted likewise. A percentage is null where the mean size is within the margin. Agreement between methods doesn't show that they're right.", "quantities": [{"quantity": "the residual resistivity, in µΩ·cm", "methods_and_checks": ["The Kubo–Greenwood formula on plane-wave DFT in VASP, with our own extrapolation from an added scattering rate η to none, in three random supercells of about 200 sites, with their atoms at rest after relaxations by a learned potential and then PBEsol. The cells' scatter leaves a value unsure by several per cent or more, in all the methods alike, so close members' order is unsure. We didn't calculate whether a crystal would hold so much disorder. We compared about 680 of our results with about 3 defects for each 100 sites, in PBEsol, with the dilute limit by another method and program, which they needn't match exactly. In hosts with ample carriers, about 530 defects with no spin gave a median of 0.99 times that limit, with four fifths between 0.78 and 1.22 times, and all between 0.3 and 2.5. Another 70 weak scatterers, whose limit is under 5 µΩ·cm, gave 0.8 to 2.3 times, and 34 that were run with spin 0.2 to 1.9. In semimetals and other hosts with few carriers, 46 gave 0.1 to 3.3 times. That leaves out the cases that we call unresolved and ten whose guests lay in another place, and no larger amount was compared. The functionals share these errors, so their spread is no bound on them. This method narrowly passed its lab check on crystals. r²SCAN (or PBEsol, for three with moments) was off by a factor of 1.32 on average, where our limit for passing is 1.35, against the measured residual resistivities of 21 crystals with 2 to 26% of vacancies or solutes. It gave 0.6 to 1.3 times the measured value, but 3.5 times for one nitride whose perfect crystal is unstable. It put in the right order all ten pairs that differ only in amount, and whose measured values differ by over 20%. None had interstitials or exchanged atoms, and none was of NiAl, TiN, Ru, Mo, Rh or Ir."], "members": [{"member": "Cu (fcc), with 5.8 for each 100 of all its sites", "r²SCAN": 4.1, "PBEsol": 4.3, "LDA": 4.4}, {"member": "Rh (fcc), with 5.8 for each 100 of all its sites", "r²SCAN": 4.0, "PBEsol": 3.9, "LDA": 3.8}], "agreement": {"margin": 2.0, "all methods": {"on_each_member's_sign": {"agree": 2, "disagree": 0}, "on_each_pair's_order": {"agree": 0, "disagree": 0, "too_close_to_tell": 1}}, "PBEsol against r²SCAN": {"on_each_member's_sign": {"agree": 2, "disagree": 0}, "on_each_pair's_order": {"agree": 0, "disagree": 0, "too_close_to_tell": 1}, "mean_difference": 0.05, "mean_absolute_difference_as_percent_of_the_mean_size": 3.7, "mean_absolute_difference_in_changes_between_members_as_percent_of_their_mean_size": null}, "LDA against r²SCAN": {"on_each_member's_sign": {"agree": 2, "disagree": 0}, "on_each_pair's_order": {"agree": 0, "disagree": 0, "too_close_to_tell": 1}, "mean_difference": 0.05, "mean_absolute_difference_as_percent_of_the_mean_size": 6.2, "mean_absolute_difference_in_changes_between_members_as_percent_of_their_mean_size": null}}}]}